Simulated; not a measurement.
{"formula": "Ni8As2P", "space_group": "Immm", "property": "electric field gradients and quadrupole couplings", "method": {"name": "r²SCAN", "program": "our DFT code", "known_error": "In our tests on 74 crystals, 83 quadrupole couplings of various elements lay typically 10% from the measured ones, and within 25% four times in five, though small ones can be far off."}, "notes": ["The gradients are for atoms at rest. Vzz is the tensor's principal value of largest size. A coupling is the size of eQVzz/h, for the isotope's tabulated quadrupole moment Q (Stone, IAEA, INDC(NDS)-0833, 2021). A site's number counts its element's sites in the structure's order."], "caution": "Some of these results are doubtful; see the notes after them.", "values": {"sites": {"Ni1": {"Vzz_1e21_V_per_m2": 0.14, "asymmetry": 0.76, "isotope": "61Ni", "quadrupole_coupling_size_MHz": 0.55, "highest_NQR_line_MHz": 0.3}, "Ni2": {"Vzz_1e21_V_per_m2": -5.39, "asymmetry": 0.65, "isotope": "61Ni", "quadrupole_coupling_size_MHz": 21.1, "highest_NQR_line_MHz": 11.3}, "Ni3": {"Vzz_1e21_V_per_m2": 2.92, "asymmetry": 0.36, "isotope": "61Ni", "quadrupole_coupling_size_MHz": 11.5, "highest_NQR_line_MHz": 5.85}, "As": {"Vzz_1e21_V_per_m2": 2.87, "asymmetry": 0.24, "Vzz_axis": "along a", "isotope": "75As", "quadrupole_coupling_size_MHz": 21.6, "highest_NQR_line_MHz": 10.9}, "P": {"Vzz_1e21_V_per_m2": 3.87, "asymmetry": 0.25}}}, "structure": {"cell": {"a": 3.607, "b": 6.63, "c": 10.509}, "sites": [["Ni", "4g", 0, 0.308, 0], ["Ni", "4i", 0, 0, 0.128], ["Ni", "8l", 0, 0.239, 0.3372], ["As", "4j", 0.5, 0, 0.3174], ["P", "2b", 0, 0.5, 0.5]], "relaxed_in": "r²SCAN", "starting_structure": "a calculated one from the Alexandria database"}, "ground_state": {"method": "r²SCAN", "program": "our DFT code", "energy_above_hull_meV_per_atom": 89, "magnetic_order": "none"}, "notes_on_the_results": {"notes": ["By Löwdin's projections, As's p orbital along the axis of Vzz holds 1.30 electrons, and the two across it 1.30 each on average. These counts move charge from anions to cations, so they compare only between sites with like neighbours, and to about 0.03 electron. In our tests an imbalance of under 0.2 electron followed the gradient poorly.", "The gradient at Ni1, Ni2 and Ni3 is less sure than the known error says. In our repeats of gradients over 0.3 × 10²¹ V/m² that passed our other checks, our DFT code's and VASP's sizes differed by over a quarter at 17 of 48 sites of Ni and 12 of 44 of Ir, against 4% of all others.", "At Ni1, Ni2, Ni3 and P, a coarser mesh of k-points may change the gradient by up to a quarter, or by 0.04 × 10²¹ V/m² where it is small.", "The remaining notes are on the crystal's structure and ground state.", "Another structure of this formula, one from Alexandria in space group C2/m, lies 55 meV per atom below the crystal."]}, "run_times": {"this_property": ["Our DFT code, r²SCAN single point with electric field gradients (11 atoms, 1,500 k-points): 61 s on 16 vCPUs (Intel Xeon).", "Our DFT code, r²SCAN single point with electric field gradients (11 atoms, 675 k-points): 79 s on 4 vCPUs (Intel Xeon).", "Our DFT code, r²SCAN single point (11 atoms, 675 k-points): 75 s on 4 vCPUs (Intel Xeon).", "Together these used 27 vCPU-minutes."]}}